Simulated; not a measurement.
{"formula": "Ti6FeAl2", "space_group": "P-62m", "property": "magnetic ground state among collinear orders", "method": {"name": "r²SCAN", "program": "dft", "known_error": "On metals with no moment on V to Ni or in an f shell in our tests, it told rightly whether a magnet has a net moment or is an antiferromagnet in 4 of 7, gave moments to 7 of 18 that have no magnetic order, and made weak magnets' moments several times too large. Its competing phases and elements may have used any of our builds. Put on one zero, their energies agreed within 0.13 meV per atom in nine of ten, but about one magnetic run in fifty ended in another state."}, "notes": ["The moments are spins alone, and a site's is that within a sphere whose radius is about 0.4 of its atom's shortest bond.", "A label such as Ti1 counts that element's sites, in the structure's order.", "r²SCAN puts the magnetic metals Cr, Fe and Co too low in energy beside many of their compounds, so one that has been made can seem unstable, most of all where that element is among its competing phases.", "Plain r²SCAN's moments in the antiferromagnetic metals that we tested were about right where the measured ones are large, but 1 to 2 μB too high where those are about 2 μB or less. Plain r²SCAN also gives moments, small or large, to many metals that have no magnetic order."], "caution": "Some of these results are doubtful; see the notes after them.", "structure": {"cell": {"a": 7.442, "c": 3.023}, "sites": [["Ti", "3f", 0.3867, 0, 0], ["Ti", "3g", 0.7476, 0, 0.5], ["Fe", "1a", 0, 0, 0], ["Al", "2d", "1/3", "2/3", 0.5]], "relaxed_in": "r²SCAN", "starting_structure": "a calculated one from the Alexandria database"}, "values": {"magnetic_order": "antiferromagnetic", "kind_of_order_is_decided_in_this_method": false, "net_moment_μB_per_formula_unit": 0.0, "site_moments_μB": {"Ti1": [0.5, -0.5, 0.05, -0.05], "Fe": [0.2, -0.2]}, "list_of_orders": [{"order": "the ground state's order (spins opposed in all of the Fe–Ti1 pairs at 2.88 Å and 2/3 of the Fe–Fe pairs at 7.43 Å)", "energy_meV_per_magnetic_atom": -3.8}, {"order": "spins opposed in 2/3 of the Fe–Fe pairs at 7.43 Å (no moment on Ti and 0.6 μB on Fe)", "energy_meV_per_magnetic_atom": -1.4}, {"order": "parallel spins (no moment on Ti and 0.3 μB on Fe)", "energy_meV_per_magnetic_atom": -0.1}, {"order": "no moments", "energy_meV_per_magnetic_atom": 0}]}, "ground_state": {"method": "r²SCAN", "program": "dft", "energy_above_hull_meV_per_atom": 60}, "notes_on_the_results": {"notes": ["By their coarse meshes of k-points, the list's energies can be several meV off.", "The magnetic order is undecided, since the lowest states are too close to rank with confidence. One of them has a net moment of 0.3 μB per formula unit, and the values are for another. Spins are opposed in all of the Ti1–Ti1 pairs at 3.02 Å and in all at 4.00 Å. The spins form alternating (111) layers, 2.3 Å apart. DFT often gives a metal weak moments that the real one lacks, so this one's may not be real.", "This is the lowest state found from 12 collinear starts. The list's distances and energies, per magnetic atom, are from rougher runs with fewer k-points, on the structure relaxed from parallel spins. With the two compared states relaxed and with the full k-points, this state lies 6.3 meV per magnetic atom below the state without moments. The atoms that count as magnetic here are 1/3 of the Ti.", "In its magnetic order, a distortion strains the crystal by up to 0.4% and shifts atoms by up to 0.04 Å, which is averaged out in the structure that is given."]}}